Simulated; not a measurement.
{"formula": "KZnSb", "space_group": "P6_3/mmc", "property": "surface energy and band edges", "of": {"face": "(1 0 -1 0)", "termination": "half a plane of K, with ZnSb at 1.30 Å beneath it as cut"}, "method": {"name": "r²SCAN+rVV10 on a slab", "program": "dft"}, "notes": ["The cut leaves half of one plane on each side, and a face that ends in a whole plane can have very different values.", "The cut breaks 12.8 K–Sb (3.67 Å) and 4.3 Zn–Sb (2.60 Å) bonds per nm², besides 12.8 K–Zn (3.67 Å) and 8.6 K–K (4.51 Å) contacts, for the two new faces together.", "The slab is bare and stoichiometric. A learned potential (PET-OMat) chose its cut and starting positions, from which r²SCAN+rVV10 relaxed it, with its middle held.", "The values leave out spin–orbit coupling.", "The remaining notes are on the crystal's structure and ground state.", "Without spin–orbit coupling, a narrow gap in r²SCAN+rVV10 of a compound of Sb, Te, Hg or Tl can be too wide as well as too narrow.", "With spin–orbit coupling a gap in r²SCAN+rVV10 is usually too narrow, so it needn't be nearer the real one than the gap without."], "caution": "Some of these results are doubtful; see the notes after them.", "structure": {"cell": {"a": 4.507, "c": 10.37}, "sites": [["K", "2a", 0, 0, 0], ["Zn", "2c", "1/3", "2/3", 0.25], ["Sb", "2d", "1/3", "2/3", 0.75]], "relaxed_in": "r²SCAN+rVV10", "starting_structure": "a measured one from the Crystallography Open Database", "slab": {"atoms": 24, "thickness_A": 15.6, "surface_cell": {"a": 4.51, "b": 10.37, "gamma": 90.0}}}, "values": {"surface_energy_J_per_m2": null, "ionisation_energy_eV": null, "electron_affinity_eV": null}, "ground_state": {"method": "r²SCAN+rVV10", "program": "dft", "energy_above_hull_meV_per_atom": 0, "magnetic_order": "none"}, "notes_on_the_results": {"notes": ["More than 3.5 Å below the face, neighbouring atoms move 0.7 Å against each other as the slab relaxes, so it may no longer be a piece of this crystal. So its figures are unreliable, and none is given as a value."], "on_the_method": {"known_error": "None applies, since it gives no value."}}, "run_times": {"this_property": ["The learned potential PET-OMat, first guess at the structure, which DFT may not use (6 atoms): 12 s on 4 vCPUs (Intel Xeon).", "The learned potential PET-OMat, screening and relaxations of candidate slabs, 3 runs (at most 128 atoms): from 25 s (1 face) to 3.9 min (13 faces) on 16 vCPUs (AMD EPYC), summing to 5.5 min.", "r²SCAN+rVV10 relaxation in a fixed cell, 7 runs (cell with vacuum): from 9 s (24 atoms, 15 k-points, 4 steps) to 54 s (42 atoms, 6 k-points, 6 steps) on 16 vCPUs, summing to 2.8 min.", "r²SCAN+rVV10 single point, 6 runs (cell with vacuum): from 10 s (24 atoms, 21 k-points) to 55 s (60 atoms, 6 k-points) on 16 vCPUs, summing to 2.4 min.", "r²SCAN+rVV10 single point, 6 runs: from 9 s (6 atoms, 90 k-points) to 52 s (24 atoms, 8 k-points, cell with vacuum) on 4 vCPUs (Intel Xeon), summing to 2.6 min.", "r²SCAN+rVV10 single point with band energies, 3 runs (cell with vacuum): from 32 s (36 atoms, 21 k-points, bands at 18 k-points) to 75 s (24 atoms, 28 k-points, bands at 22 k-points) on 16 vCPUs, summing to 2.6 min.", "r²SCAN+rVV10 single point with band energies, 2 runs (6 atoms, bands at 1 k-point): 6 s (50 k-points) and 7 s (108 k-points) on 4 vCPUs (Intel Xeon).", "HSE06 single point with band energies (6 atoms, 108 k-points, bands at 1 k-point): 12 s on 16 vCPUs (AMD EPYC).", "HSE06 single point, 3 runs (cell with vacuum): from 40 s (24 atoms, 8 k-points) to 45 s (42 atoms, 2 k-points) on 16 vCPUs, summing to 2.1 min.", "r²SCAN+rVV10 single point (12 atoms, 112 k-points): 8 s on 4 vCPUs (AMD EPYC 9R45).", "Together these used 4.4 vCPU-hours.", "These runs were for 4 cuts of its faces together."]}}